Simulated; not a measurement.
{"material": "amorphous Al₂Sr₂O₅ on SiGe", "family": "amorphous insulators on silicon, germanium and other cubic channels", "design": {"channel": "SiGe", "host": "Sr", "guest": "Al", "share": 0.5, "nitrogen": 0}, "what": "one cell of amorphous Al₂Sr₂O₅", "formula": "Al24Sr24O60", "method": "Quenched from the melt with the learned potential PET-MAD, which also gave the vibrations, and relaxed with its cell in r²SCAN (our DFT code). The gap with vibrations is from one snapshot, so its difference from the gap at rest is noisy. A gap is at Γ. It passes over one filled level for every 20 anions, and up to as many empty ones that are spread over fewer than ten atoms. Our DFT code is version 0.2.0, and VASP is version 6.6.1, in our patched build r10. PET-MAD gives forces in two ways, as the gradient of its energy and by a quicker direct prediction, which needn't agree with it. This cell was quenched with the gradient, and the glasses in the method's own check against measurements with the direct forces. The optical permittivity is from r²SCAN in VASP.", "check_against_measurements": {"summary": "This method failed its check, against internal photoemission from one group on 12 channels and photoemission from seven groups on silicon. Between channels, a change in the insulator's conduction edge over the channel's valence edge was 0.68 eV off (root mean square), where 0.5 was allowed and predicting no change gives 0.70. A change of insulator was 0.69 eV off for electrons, against 0.64, and 0.87 for holes, against 0.92. Without silica, both were about twice as far off as predicting no change. Against internal photoemission, the conduction edges of insulators other than silica lay 0.5 eV too low on silicon, on average, and 0.5 eV too high on germanium. Barriers for holes were 0.7 eV too high on average, and Al₂O₃'s and HfO₂'s on silicon 0.9 to 2.3 eV too high. Nine of the alloy channels weren't compared, SiGe among them. The channel's gap, which the barrier for electrons subtracts, is unchecked, as are the density, the permittivity and the bonds.", "properties": {}}, "caveats": ["By our own rule, a cell is partly crystallised if its cations' strongest Bragg peak is over half a perfect crystal's. Glassy ones have 0.15 to 0.4 of it, and some lie between.", "The hybrid's gaps of these glasses can miss those of real films by about 2 eV either way. Silica's is 9.9 eV against a measured 8.9 (Afanas'ev and Stesmans, 2000)."], "quench_ps": 13.8, "partly_crystallised": false, "density_g_cm3": 3.743, "optical_permittivity_zz": 2.865, "gap_ev": {"r2scan": 3.777, "hse06": 4.78, "dielectric_dependent_pbe0": 6.43, "dielectric_dependent_pbe0_with_vibrations": 6.14}, "cations": {"Al": {"anions_around": 4.0, "median_bond_angstrom": 1.767}, "Sr": {"anions_around": 6.125, "median_bond_angstrom": 2.568}}, "largest_force_left_ev_angstrom": 0.05, "structure_from_learned_potential": {"lattice_angstrom": [[11.831, 0.0, 0.0], [0.0, 11.831, 0.0], [0.0, 0.0, 11.831]], "sites_fractional": [["Sr", 0.7058, 0.8709, 0.7062], ["Al", 0.7278, 0.3275, 0.4225], ["Sr", 0.1116, 0.5432, 0.1032], ["O", 0.2667, 0.5925, 0.8633], ["Al", 0.1403, 0.2422, 0.5312], ["O", 0.5808, 0.8355, 0.5377], ["Al", 0.422, 0.6658, 0.0488], ["Sr", 0.1976, 0.5823, 0.666], ["O", 0.2831, 0.9024, 0.1127], ["O", 0.3118, 0.4432, 0.359], ["O", 0.0651, 0.0133, 0.7857], ["Sr", 0.5764, 0.7709, 0.3225], ["O", 0.5699, 0.225, 0.0719], ["O", 0.3438, 0.2492, 0.1517], ["O", 0.0863, 0.1376, 0.4395], ["O", 0.0219, 0.672, 0.6367], ["Sr", 0.3754, 0.812, 0.535], ["Sr", 0.8014, 0.3798, 0.7017], ["Al", 0.2035, 0.7865, 0.0606], ["Sr", 0.9882, 0.219, 0.284], ["Al", 0.8567, 0.4878, 0.9405], ["Al", 0.3522, 0.9529, 0.2363], ["O", 0.0711, 0.5572, 0.321], ["O", 0.4752, 0.6202, 0.7394], ["Sr", 0.9558, 0.5482, 0.4901], ["O", 0.457, 0.0545, 0.4963], ["O", 0.4105, 0.7659, 0.9353], ["Al", 0.3367, 0.0805, 0.5813], ["Al", 0.3693, 0.5372, 0.4618], ["O", 0.2352, 0.978, 0.5477], ["O", 0.9202, 0.5456, 0.8184], ["O", 0.7679, 0.2414, 0.5397], ["O", 0.9533, 0.4199, 0.0414], ["O", 0.5704, 0.2177, 0.8062], ["O", 0.6595, 0.0526, 0.6075], ["Sr", 0.6327, 0.6002, 0.5667], ["O", 0.8057, 0.2903, 0.3023], ["Al", 0.865, 0.0444, 0.091], ["O", 0.1012, 0.3773, 0.4745], ["Al", 0.4396, 0.159, 0.081], ["Sr", 0.3818, 0.2056, 0.3538], ["O", 0.7882, 0.6829, 0.6623], ["O", 0.8566, 0.1506, 0.7325], ["Sr", 0.4938, 0.4411, 0.2463], ["O", 0.3924, 0.1078, 0.9478], ["Sr", 0.6688, 0.1401, 0.2342], ["Al", 0.0188, 0.9079, 0.8808], ["O", 0.0258, 0.2421, 0.874], ["O", 0.4961, 0.5915, 0.4052], ["O", 0.5819, 0.2942, 0.3874], ["O", 0.5999, 0.4291, 0.6827], ["Al", 0.6819, 0.6277, 0.1172], ["Sr", 0.5493, 0.2414, 0.6026], ["O", 0.1431, 0.8502, 0.9395], ["O", 0.0996, 0.2064, 0.0857], ["O", 0.7722, 0.4674, 0.4586], ["O", 0.3898, 0.3981, 0.8211], ["O", 0.8689, 0.1894, 0.0619], ["O", 0.2265, 0.3903, 0.998], ["O", 0.7911, 0.6048, 0.0125], ["Sr", 0.8625, 0.9123, 0.3742], ["Al", 0.3693, 0.6921, 0.8122], ["Sr", 0.296, 0.9351, 0.8459], ["O", 0.3771, 0.4639, 0.5911], ["Al", 0.211, 0.2995, 0.116], ["Al", 0.3266, 0.4765, 0.9308], ["Al", 0.1628, 0.4418, 0.3533], ["O", 0.3846, 0.841, 0.3236], ["O", 0.7295, 0.9927, 0.0754], ["O", 0.076, 0.888, 0.4037], ["O", 0.0943, 0.222, 0.6681], ["O", 0.2931, 0.7781, 0.7199], ["O", 0.6622, 0.9756, 0.3657], ["Al", 0.4886, 0.0999, 0.8269], ["Sr", 0.5493, 0.9101, 0.0305], ["Al", 0.159, 0.0093, 0.4196], ["Sr", 0.1895, 0.7337, 0.3189], ["O", 0.7741, 0.3732, 0.8978], ["O", 0.9248, 0.0288, 0.2248], ["O", 0.6556, 0.4884, 0.1516], ["Sr", 0.2408, 0.2461, 0.8223], ["O", 0.9514, 0.9686, 0.9972], ["O", 0.8747, 0.9837, 0.5627], ["O", 0.4585, 0.0457, 0.1822], ["O", 0.2889, 0.2136, 0.5357], ["O", 0.7613, 0.7044, 0.2201], ["Al", 0.4615, 0.4742, 0.7109], ["Al", 0.0031, 0.1508, 0.7611], ["Al", 0.7991, 0.106, 0.5996], ["Sr", 0.885, 0.7793, 0.0684], ["O", 0.5721, 0.9793, 0.8455], ["O", 0.5528, 0.7078, 0.1102], ["O", 0.9301, 0.8058, 0.8184], ["O", 0.2852, 0.6701, 0.1094], ["O", 0.3758, 0.0916, 0.7237], ["O", 0.4355, 0.52, 0.0219], ["Al", 0.9816, 0.2713, 0.0093], ["Al", 0.5908, 0.9807, 0.4951], ["O", 0.2671, 0.643, 0.4851], ["O", 0.0769, 0.7549, 0.1346], ["Al", 0.9131, 0.6739, 0.7413], ["Sr", 0.0491, 0.8808, 0.6155], ["Sr", 0.8365, 0.4733, 0.2269], ["Sr", 0.7307, 0.1534, 0.9074], ["Sr", 0.1113, 0.0075, 0.1327], ["Sr", 0.5809, 0.3861, 0.9437], ["O", 0.1418, 0.3662, 0.2276], ["O", 0.2468, 0.039, 0.3016]]}, "structure_after_r2scan": {"lattice_angstrom": [[11.713, 0.047, 0.028], [0.047, 11.728, -0.087], [0.028, -0.087, 11.984]], "sites_fractional": [["Sr", 0.6979, 0.8668, 0.7072], ["Al", 0.7276, 0.3251, 0.4234], ["Sr", 0.1077, 0.5446, 0.1076], ["O", 0.268, 0.5947, 0.864], ["Al", 0.1364, 0.244, 0.5322], ["O", 0.581, 0.833, 0.5352], ["Al", 0.4235, 0.666, 0.0496], ["Sr", 0.1989, 0.5841, 0.6693], ["O", 0.2866, 0.8999, 0.1126], ["O", 0.3107, 0.4395, 0.3632], ["O", 0.0672, 0.0125, 0.7849], ["Sr", 0.5779, 0.7703, 0.3227], ["O", 0.5742, 0.218, 0.0676], ["O", 0.3478, 0.2547, 0.1539], ["O", 0.0843, 0.1376, 0.4408], ["O", 0.0227, 0.6734, 0.6395], ["Sr", 0.3744, 0.8105, 0.5334], ["Sr", 0.8049, 0.3786, 0.7028], ["Al", 0.2049, 0.785, 0.058], ["Sr", 0.9912, 0.2176, 0.2848], ["Al", 0.857, 0.489, 0.9397], ["Al", 0.3522, 0.9529, 0.2355], ["O", 0.0688, 0.5591, 0.321], ["O", 0.4829, 0.6195, 0.7467], ["Sr", 0.9526, 0.5584, 0.49], ["O", 0.4575, 0.0554, 0.499], ["O", 0.4105, 0.7662, 0.9386], ["Al", 0.3352, 0.0824, 0.5825], ["Al", 0.3669, 0.5367, 0.4638], ["O", 0.2349, 0.9788, 0.5457], ["O", 0.9202, 0.5463, 0.8189], ["O", 0.7668, 0.2398, 0.5397], ["O", 0.9523, 0.4216, 0.041], ["O", 0.5721, 0.2172, 0.8064], ["O", 0.6605, 0.0489, 0.6082], ["Sr", 0.632, 0.5959, 0.5637], ["O", 0.8057, 0.2857, 0.3039], ["Al", 0.8656, 0.0455, 0.0901], ["O", 0.0967, 0.3782, 0.4729], ["Al", 0.44, 0.1599, 0.0811], ["Sr", 0.3793, 0.2076, 0.3563], ["O", 0.7893, 0.6789, 0.6594], ["O", 0.8554, 0.1489, 0.7306], ["Sr", 0.4929, 0.4402, 0.2476], ["O", 0.3891, 0.1123, 0.9481], ["Sr", 0.6679, 0.1373, 0.235], ["Al", 0.019, 0.9078, 0.8791], ["O", 0.0241, 0.2404, 0.8748], ["O", 0.4926, 0.5927, 0.4058], ["O", 0.5804, 0.2938, 0.3873], ["O", 0.6024, 0.4259, 0.6796], ["Al", 0.6828, 0.6267, 0.1179], ["Sr", 0.5506, 0.2386, 0.6042], ["O", 0.144, 0.8492, 0.9388], ["O", 0.1016, 0.2077, 0.0832], ["O", 0.7719, 0.4671, 0.4555], ["O", 0.3898, 0.3983, 0.8202], ["O", 0.8675, 0.1911, 0.0628], ["O", 0.2271, 0.3926, 0.9999], ["O", 0.7873, 0.6076, 0.0093], ["Sr", 0.8658, 0.9108, 0.3702], ["Al", 0.3731, 0.6928, 0.8149], ["Sr", 0.295, 0.9374, 0.8445], ["O", 0.3797, 0.4701, 0.5938], ["Al", 0.2128, 0.3015, 0.1159], ["Al", 0.3269, 0.4782, 0.9311], ["Al", 0.1603, 0.4424, 0.3543], ["O", 0.385, 0.8426, 0.3234], ["O", 0.732, 0.9862, 0.0764], ["O", 0.077, 0.8853, 0.4031], ["O", 0.0898, 0.226, 0.6681], ["O", 0.3, 0.7781, 0.7204], ["O", 0.6625, 0.9745, 0.3666], ["Al", 0.4865, 0.1021, 0.8277], ["Sr", 0.5478, 0.9109, 0.0298], ["Al", 0.1587, 0.0085, 0.4189], ["Sr", 0.1925, 0.7336, 0.3152], ["O", 0.776, 0.3724, 0.8965], ["O", 0.9266, 0.0276, 0.2211], ["O", 0.6559, 0.4875, 0.153], ["Sr", 0.2376, 0.2488, 0.8227], ["O", 0.9529, 0.9717, 0.9945], ["O", 0.8789, 0.9839, 0.5562], ["O", 0.4578, 0.0469, 0.1815], ["O", 0.2864, 0.2159, 0.5376], ["O", 0.7643, 0.7008, 0.2215], ["Al", 0.4646, 0.4744, 0.7131], ["Al", 0.0024, 0.1507, 0.7604], ["Al", 0.8001, 0.1039, 0.5982], ["Sr", 0.8821, 0.784, 0.0689], ["O", 0.5666, 0.9771, 0.845], ["O", 0.5536, 0.7095, 0.1119], ["O", 0.9266, 0.8075, 0.8182], ["O", 0.285, 0.6674, 0.1091], ["O", 0.3738, 0.0946, 0.7241], ["O", 0.4383, 0.5199, 0.0198], ["Al", 0.9811, 0.2715, 0.0094], ["Al", 0.5917, 0.9792, 0.4952], ["O", 0.2614, 0.6428, 0.4855], ["O", 0.0768, 0.7578, 0.1323], ["Al", 0.9124, 0.674, 0.7421], ["Sr", 0.0488, 0.8814, 0.6137], ["Sr", 0.8361, 0.4704, 0.2314], ["Sr", 0.7325, 0.1515, 0.9063], ["Sr", 0.1135, 0.0076, 0.1277], ["Sr", 0.5822, 0.3833, 0.9461], ["O", 0.1414, 0.3667, 0.2283], ["O", 0.2442, 0.0396, 0.3003]]}, "run_times": ["r²SCAN and HSE06 on the channel's crystal in our DFT code (8 atoms): 40 s on 16 vCPUs (AMD EPYC).", "melt and quench of the insulator on the channel with PET-MAD, 10 runs (230 atoms): 912 to 2,206 s each on 16 vCPUs (AMD EPYC).", "r²SCAN relaxation of the stack in our DFT code, 10 runs (230 atoms): 194 to 868 s each on 16 vCPUs (AMD EPYC, Intel Xeon).", "melt, quench and vibrations of the glass with PET-MAD, on its energy's gradient, 6 runs (108 atoms): 2,146 to 4,028 s each on 4 vCPUs (AMD EPYC, Intel Xeon).", "r²SCAN relaxation of the glass in our DFT code, 6 runs (108 atoms): 80 to 471 s each on 16 vCPUs (AMD EPYC, Intel Xeon).", "levels of the glass in our DFT code, once with HSE06 and twice with dielectric-dependent PBE0, 6 runs (108 atoms): 180 to 767 s each on 16 vCPUs (AMD EPYC, Intel Xeon)."]}